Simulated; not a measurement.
{"formula": "CoPtGe", "space_group": "P2_1/m", "property": "electric field gradients and quadrupole couplings", "method": {"name": "r²SCAN", "program": "dft", "known_error": "These runs use the DFT code's usual PAW data, as the ground state did."}, "notes": ["The gradients are for atoms at rest. Vzz is the tensor's principal value of largest size. A coupling is the size of eQVzz/h, for the isotope's tabulated quadrupole moment Q (Stone, IAEA, INDC(NDS)-0833, 2021).", "Spin–orbit coupling is left out, which can move the gradients at and beside Pt. In our tests it moved some heavy elements' by next to nothing, and Bi's in Bi₂Se₃ by over half.", "We haven't compared a gradient at Pt with measurement, so the known error doesn't cover it.", "The gradients are those of the magnetic state, whose order, uneven filling of the orbitals or slight distortion can give a site a gradient or an asymmetry that the structure's symmetry forbids. Where it makes a site's atoms differ, the largest is given. An NQR line leaves out the hyperfine field of that order, which would split it.", "The remaining notes are on the crystal's structure and ground state.", "r²SCAN puts the magnetic metals Cr, Fe and Co too low in energy beside many of their compounds, so one that has been made can seem unstable, most of all where that element is among its competing phases.", "r²SCAN can give a metal moments that are too large, or that the real one lacks, and can choose the wrong order."], "caution": "Some of these results are doubtful; see the notes after them.", "structure": {"cell": {"a": 3.852, "b": 3.649, "c": 5.986, "beta": 100}, "sites": [["Co", "2e", 0.2283, 0.25, 0.4994], ["Pt", "2e", 0.8129, 0.25, 0.8402], ["Ge", "2e", 0.6617, 0.25, 0.2272]], "relaxed_in": "r²SCAN", "starting_structure": "a calculated one from the Alexandria database"}, "values": {"sites": {"Co": {"Vzz_1e21_V_per_m2": 3.76, "asymmetry": 0.25, "isotope": "59Co", "quadrupole_coupling_size_MHz": 38.1, "highest_NQR_line_MHz": 8.12}, "Pt": {"Vzz_1e21_V_per_m2": -16.5, "asymmetry": 0.04, "Vzz_axis": "at 29° to its shortest bond (to Ge)"}, "Ge": {"Vzz_1e21_V_per_m2": -3.1, "asymmetry": 0.41, "isotope": "73Ge", "quadrupole_coupling_size_MHz": 14.7, "highest_NQR_line_MHz": 2.42}}}, "ground_state": {"method": "r²SCAN", "program": "dft", "energy_above_hull_meV_per_atom": 117, "magnetic_order": "ferromagnetic", "kind_of_order_is_decided_in_this_method": false}, "notes_on_the_results": {"notes": ["By Löwdin's projections in the DFT code, Pt's d orbitals hold 9.00 electrons, and dxy + dx²−y² − (dxz + dyz)/2 − dz² is +0.01, with z along the axis of Vzz. These counts move charge from anions to cations, so they compare only between sites with like neighbours, and to about 0.03 electron. A positive imbalance makes Vzz more positive, but uneven p orbitals, which aren't counted, often outweigh it.", "The gradient at Pt is what is left of large parts that cancel.", "At Co and Ge, a coarser mesh of k-points may change the gradient by up to a quarter, or by 0.04 × 10²¹ V/m² where it is small.", "The remaining notes are on the crystal's structure and ground state.", "The crystal's relaxation began in space group P4/nmm with 6 atoms in the primitive cell, and didn't keep that symmetry.", "The magnetic order is undecided, since the lowest states are too close to rank with confidence."]}, "run_times": {"this_property": ["r²SCAN single point with electric field gradients (12 atoms, 1,134 k-points, spin-polarised): 2.6 min on 16 vCPUs (Intel Xeon).", "r²SCAN single point with electric field gradients on a coarser k-mesh as a check (12 atoms, 560 k-points, spin-polarised): 1.7 min on 16 vCPUs (Intel Xeon).", "r²SCAN single point (12 atoms, 512 k-points, spin-polarised): 94 s on 16 vCPUs (Intel Xeon).", "Together these used 95 vCPU-minutes."]}}